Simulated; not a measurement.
{"formula": "NaBa3PaO6", "space_group": "R-3c", "property": "electric field gradients and quadrupole couplings", "method": {"name": "r²SCAN", "program": "dft", "known_error": "In our tests on 74 crystals, 83 quadrupole couplings of various elements lay typically 10% from the measured ones, and within 25% four times in five, though small ones can be far off."}, "notes": ["The gradients are for atoms at rest. Vzz is the tensor's principal value of largest size. A coupling is the size of eQVzz/h, for the isotope's tabulated quadrupole moment Q (Stone, IAEA, INDC(NDS)-0833, 2021). The gradients are calculated with harder PAW data than usual, which can change the gradients at elements other than Pa by about a tenth.", "Spin–orbit coupling is left out, which can move the gradients at and beside Pa. In our tests it moved some heavy elements' by next to nothing, and Bi's in Bi₂Se₃ by over half.", "The remaining notes are on the crystal's structure and ground state.", "Few compounds of Pa have been made, so a missing competing phase is likelier than usual.", "Where empty 5f levels set the gap, that in r²SCAN can be far narrower than a hybrid functional's, and we haven't tested it against measurement.", "With spin–orbit coupling a gap in r²SCAN is usually too narrow, so it needn't be nearer the real one than the gap without."], "values": {"sites": {"Na": {"Vzz_1e21_V_per_m2": -0.7, "asymmetry": 0.0, "isotope": "23Na", "quadrupole_coupling_size_MHz": 1.75, "highest_NQR_line_MHz": 0.874}, "Ba": {"Vzz_1e21_V_per_m2": -7.15, "asymmetry": 0.09, "isotope": "137Ba", "quadrupole_coupling_size_MHz": 40.8, "highest_NQR_line_MHz": 20.4}, "Pa": {"Vzz_1e21_V_per_m2": 8.17, "asymmetry": 0.0, "Vzz_axis": "along c"}, "O": {"Vzz_1e21_V_per_m2": -1.95, "asymmetry": 0.15, "isotope": "17O", "quadrupole_coupling_size_MHz": 1.21, "highest_NQR_line_MHz": 0.36}}}, "structure": {"cell": {"a": 10.667, "c": 12.235}, "sites": [["Na", "6a", 0, 0, 0.25], ["Ba", "18e", 0.3436, 0, 0.25], ["Pa", "6b", 0, 0, 0], ["O", "36f", 0.029, 0.1805, 0.3971]], "relaxed_in": "r²SCAN", "starting_structure": "a guess, made by putting other elements into another crystal's structure, and relaxing or resizing it with learned potentials"}, "ground_state": {"method": "r²SCAN", "program": "dft", "energy_above_hull_meV_per_atom": 0, "magnetic_order": "none"}, "run_times": {"this_property": ["r²SCAN single point with electric field gradients (22 atoms, 108 k-points, 800 eV cutoff): 58 s on 4 vCPUs (AMD EPYC)."]}}